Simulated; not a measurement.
{"formula": "MgSn5Te6", "space_group": "C2/m", "property": "lattice thermal conductivity", "of": {"temperature_K": 600}, "method": {"name": "the phonons' Boltzmann equation with three-phonon, four-phonon and isotope scattering, and wave-like tunnelling between branches, on forces from r²SCAN+rVV10", "program": "The DFT code, phono3py 4.13 and FourPhonon 1.3, with our own scripts for the force constants", "known_error": "In our tests near 300 K, some in PBEsol, crystals that were too anharmonic for this method or had imaginary modes came out at 0.3 to 4 times the measured value."}, "notes": ["The crystal is taken as perfectly ordered, and any mixing of its elements on one kind of site, as in a solid solution, would usually lower the conductivity, and greatly if their masses differ widely.", "An element's sites are numbered in the order in which the structure lists them.", "Wavevectors q are in the reciprocal axes of the conventional cell. After ≡ comes the shortest equivalent one.", "The values leave out spin–orbit coupling."], "caution": "Some of these results are doubtful; see the notes after them.", "values": {"conductivity_W_per_m_K": null}, "structure": {"cell": {"a": 7.681, "b": 13.292, "c": 7.7, "beta": 109.5}, "sites": [["Mg", "2a", 0, 0, 0], ["Sn", "2d", 0, 0.5, 0.5], ["Sn", "4g", 0, 0.3329, 0], ["Sn", "4h", 0, 0.166, 0.5], ["Te", "4i", 0.2407, 0, 0.7546], ["Te", "8j", 0.2408, 0.1602, 0.2406]], "relaxed_in": "r²SCAN+rVV10", "starting_structure": "a calculated one from the Alexandria database"}, "ground_state": {"method": "r²SCAN+rVV10", "program": "dft", "energy_above_hull_meV_per_atom": 20, "magnetic_order": "none"}, "notes_on_the_results": {"notes": ["The conductivity isn't settled, since in displacements as large as thermal motion's at 600 K the cubic forces are 36.6% of the harmonic ones, and we trust force constants of the lattice at rest only up to 30%. The fitted force constants give no imaginary phonon.", "Its phonons' widths are on average 17.4% of their frequencies, counting none as over 100%, where we trust this perturbation theory only up to 8%. Without four-phonon scattering, whose calculated rates are unsure once they are so high, the mean width would be 9.1%. The solution itself came to 0.74 W/(m K), as a mean over directions. That and the figures below may be far off, and count as no values. In our tests, crystals that were too anharmonic mostly came out at 0.4 to 0.9 times their measured conductivities, but CuI at 4 times. The force constants were fitted to the forces in 118 randomly displaced supercells, with Born charges found by perturbation theory with r²SCAN.", "By direction, the solution came to 0.76 W/(m K) along a, 0.74 along b and 0.77 along c, and its principal values are 0.70, 0.74 and 0.80. The lowest lies 33° from the normal to b and c.", "The heat capacity is 1.34 MJ/(m³ K). In displacements as large as classical thermal motion's, the cubic forces are 37% of the harmonic ones. The strongest bonds set that figure, which says little of a loosely held atom. Over all the modes, most of which carry little heat, the phonons' widths are on average 17.4% of their frequencies, and would be 9.1% without four-phonon scattering. Four-phonon collisions make 24% of the scattering of those that carry the heat.", "Half of the heat is carried by phonons below 31 cm⁻¹, and nine tenths below 79, in a spectrum that reaches 181 and whose widest gap runs from 140 to 152. Half is carried by free paths of over 5.3 nm, in modes that hold 1.5% of the heat capacity. Half is carried by phonons that are faster than 1.6 km/s, and half by those that live longer than 2.5 ps. These medians follow whichever modes still carry the heat, so more scattering can raise them.", "By frequency, in steps of 10 cm⁻¹ from zero, the shares of the heat are 6, 22, 19, 18, 13, 5, 3, 4, 4 and 3%, with 3% above 100. By branch, counted from the lowest at each wavevector, the first 6 carry 37, 23, 13, 3, 2 and 1%, and the other 30 together 20%.", "These are the 8 modes with the largest shares of the heat on this mesh of 810 wavevectors, each with its number of equivalent wavevectors, its frequency, speed and lifetime, and their joint share: branch 1 at q = (1/9, 1/5, 0), ×4, 11 cm⁻¹, 1.6 km/s, 37 ps, 2.4%; branch 1 at q = (0, 1/5, 0), ×2, 8 cm⁻¹, 1.5 km/s, 69 ps, 2.1%; branch 2 at q = (1/9, 0, −1/9), ×2, 9 cm⁻¹, 1.5 km/s, 63 ps, 1.9%; branch 1 at q = (0, 1/5, 1/9), ×4, 11 cm⁻¹, 1.6 km/s, 31 ps, 1.9%; branch 1 at q = (1/9, 0, −1/9), ×2, 9 cm⁻¹, 1.5 km/s, 56 ps, 1.7%; branch 3 at q = (1/9, 0, 0), ×2, 17 cm⁻¹, 3.3 km/s, 9.6 ps, 1.4%; branch 2 at q = (0, 1/5, 1/9), ×4, 15 cm⁻¹, 3.1 km/s, 5.3 ps, 1.2%; branch 3 at q = (0, 0, 1/9), ×2, 16 cm⁻¹, 3.2 km/s, 8.0 ps, 1.1%. The modes nearest Γ also stand for the longer waves that the mesh misses, so their shares, and those of the lowest frequencies, depend on the mesh. The four-phonon rates are sampled at random, so the lifetime and share of a mode that is scattered mostly that way can be far off.", "It would be 23% higher without four-phonon scattering, the same with one isotope of each element, and the same by relaxation times, which treat every collision as resisting the flow. Tunnelling between modes gives 51% of it, or 0.38 W/(m K), which is left out of the shares of the heat above. Our own correction for the longest sound waves, which phono3py's mesh samples poorly, gives 5% of the conductivity. In grains of 100 nm, whose walls scatter every phonon, it is 0.70 W/(m K), or 95% as much. That includes 0.38 W/(m K) of tunnelling, which was calculated again with the walls' scattering added to the modes' widths. Of the heat in those grains, tunnelling aside, half is carried below 34 cm⁻¹ and nine tenths below 82, and the lowest three branches carry 70%. With tunnelling, the conductivity within such a grain is 0.72 W/(m K) along a, 0.69 along b and 0.73 along c. Tunnelling isn't calculated again for the mean values without four-phonon scattering and with one isotope of each element, but is held at 0.38 W/(m K).", "By the fitted force constants, the lowest optical mode at Γ is 37 cm⁻¹, with 56% of its kinetic energy on Sn (23% on Sn2 and 22% on Sn3) and 44% on Te (30% on Te2 and 14% on Te1); and the lowest mode of the waves that double the cell, at the zone-boundary point q = (1, 0, 0) ≡ (0, 1, 0), is 34 cm⁻¹, with 56% of its kinetic energy on Sn (30% on Sn2 and 26% on Sn3) and 44% on Te (44% on Te2). Under 40 cm⁻¹ the fit can be off by tens of cm⁻¹, and can hide a weak instability. A mode can be low because its atoms are heavy, so these shares needn't show which atom is held most loosely.", "At 600 K its phonons are strongly damped. Heat then also shifts their frequencies, which is left out, and can change the value by a third or more. This cell is nearly made up of copies of a smaller one, whose branches it folds together, so tunnelling's share isn't settled. In our test, on structures that a learned potential relaxed and with its forces, practically pure MgO, Si and AlN in cells of 16 to 64 atoms got 11 to 25% less conductivity than in their own cells, and up to 22% of it counted as tunnelling, against under 1%.", "Its harmonic spectrum, by frozen waves, leaves it unsettled whether any mode is imaginary.", "The remaining notes are on the crystal's structure and ground state.", "In r²SCAN+rVV10, a gap as narrow as this crystal's is often half the real one, or less."]}, "run_times": {"this_property": ["Drawing of randomly displaced supercells: 2 s on 4 vCPUs (AMD EPYC).", "r²SCAN+rVV10 single point, 122 runs: from 14 s (48 atoms, 12 k-points) to 2.5 min (48 atoms, 24 k-points) on 16 vCPUs, summing to 1.7 h.", "r²SCAN DFPT permittivity and Born charges with their ground state (12 atoms, 96 k-points, 525-point k-mesh for the density and further k-points of its own for the field's response): 7.7 min on 16 vCPUs (AMD EPYC).", "phono3py and FourPhonon, phonon Boltzmann transport with three-phonon scattering and randomly sampled four-phonon processes, after a fit of force constants to given forces (12 atoms, 810 three-phonon q-points): 6.3 min on 16 vCPUs (AMD EPYC).", "Together these used 31 vCPU-hours."]}}